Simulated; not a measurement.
{"formula": "Sc6Se2S3", "space_group": "C2/m", "property": "relaxed structure and formation energy", "method": {"name": "r²SCAN", "program": "dft", "known_error": "On compounds other than oxides and halides in our tests, it missed measured formation enthalpies by 0.06 eV per atom and volumes by 1.6% on average. Its competing phases and elements may have used any of our builds. Put on one zero, their energies agreed within 0.13 meV per atom in nine of ten, but about one magnetic run in fifty ended in another state."}, "notes": ["A learned potential took the relaxation's first steps, and DFT finished it. No distortion of lower symmetry was looked for, except any that an order of spins or orbitals brings, so the crystal may be unstable against one.", "The hull is built from a list of measured and predicted phases of these elements, in the same method. Most of those were relaxed by a learned potential and then loosely by DFT, which in a few left the potential's cell as it was.", "In our tests the cohesive energies of 22 transition metals missed by 0.4 eV per atom on average, and a compound carries its elements' errors in proportion.", "The states at the Fermi level are averaged over about 0.1 eV.", "A label such as Sc1 counts that element's sites, in the structure's order.", "The formation energy is relative to hcp Sc (ferromagnetic in r²SCAN, unlike the real metal; the moments lower that metal by about 40 meV per Sc atom), trigonal Se and orthorhombic S₈.", "Our list of phases has no other structure of this formula, so none was compared."], "values": {"formation_energy_eV_per_atom": -1.8, "energy_above_hull_meV_per_atom": 53, "cohesive_energy_eV_per_atom": 5.26, "band_gap_eV": 0.0, "states_at_fermi_level_per_eV_per_atom": 0.47, "unenhanced_sommerfeld_coefficient_mJ_per_K2_per_mol_of_atoms": 1.1, "density_g_per_cm3": 3.99, "volume_Å3_per_atom": 19.81, "magnetic_order": "none", "dimensions_of_bonding": 3, "is_polar": false, "nearest_neighbours_Å": {"Sc–S": 2.54, "Sc–Se": 2.7}, "neighbours": {"Sc1": "3 S (1 at 2.54 and 2 at 2.56 Å), 2 Se at 2.71 Å and 9 Sc at 3.47 to 3.71 Å", "Sc2": "3 S (1 at 2.55, 1 at 2.56 and 1 at 2.57 Å), 2 Se at 2.70 and 2.71 Å and 9 Sc at 3.51 to 3.71 Å", "Se": "6 Sc (2 at 2.70 and 4 at 2.71 Å)", "S1": "6 Sc (2 at 2.54 and 4 at 2.56 Å)", "S2": "6 Sc (2 at 2.55, 2 at 2.56 and 2 at 2.57 Å)"}, "lowest_mixture_of_other_formulas": [{"formula": "Sc2SeS", "space_group": "P6_3/mmc", "share_of_atoms": 0.727, "formation_energy_eV_per_atom": -2.017, "structure_is_by_analogy": true}, {"formula": "ScS", "space_group": "P6_3/mmc", "share_of_atoms": 0.182, "formation_energy_eV_per_atom": -2.123, "structure_is_by_analogy": true}, {"formula": "Sc", "share_of_atoms": 0.091}], "energy_above_that_mixture_meV_per_atom": 53}, "structure": {"cell": {"a": 6.404, "b": 11.106, "c": 6.496, "beta": 109.42}, "sites": [["Sc", "4i", 0.2583, 0, 0.2765], ["Sc", "8j", 0.2447, 0.166, 0.732], ["Se", "4g", 0, 0.1652, 0], ["S", "2c", 0, 0, 0.5], ["S", "4h", 0, 0.3305, 0.5]], "relaxed_in": "r²SCAN", "before_relaxation": {"source": "a calculated one from the Alexandria database", "space_group": "C2/m", "cell": {"a": 6.427, "b": 11.118, "c": 6.515, "beta": 109.35}, "sites": [["Sc", "4i", 0.258, 0, 0.2774], ["Sc", "8j", 0.2443, 0.1668, 0.7316], ["Se", "4g", 0, 0.165, 0], ["S", "2c", 0, 0, 0.5], ["S", "4h", 0, 0.3309, 0.5]]}}, "notes_on_the_results": {"notes": ["Through its 2 Se and 3 S, each Sc shares edges with 8 Sc, and corners with 9 Sc (Sc–S/Se–Sc 92 to 180°).", "The relaxed crystal is itself among the listed phases, one from Alexandria.", "No lower state came from starting with parallel spins."]}, "run_times": {"relaxation_and_ground_state": ["The learned potential PET-MAD, first guess at the structure, which DFT may not use (11 atoms): 13 s on 4 vCPUs (Intel Xeon).", "r²SCAN single point, 2 runs (11 atoms): 12 s (180 k-points, light settings) and 16 s (36 k-points, spin-polarised) on 4 vCPUs (AMD EPYC).", "r²SCAN single point, 3 runs (11 atoms): from 5 s (180 k-points, spin-polarised, light settings) to 11 s (8×8×8 k-mesh) on 16 vCPUs (AMD EPYC), summing to 22 s.", "r²SCAN relaxation (11 atoms, 192 k-points, 6 steps): 16 s on 16 vCPUs (AMD EPYC).", "r²SCAN single point with band energies (11 atoms, 6×6×6 k-mesh, bands at 282 k-points): 19 s on 16 vCPUs (AMD EPYC).", "Together these used 18 vCPU-minutes."]}}